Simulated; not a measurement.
{"fragment": "I", "formula": "I", "covered_by": "C*, 13 in the cell, or 9.3 a nm²", "face": "Al₃Ta(110)", "about": "Part of a network of reactions for the thermal atomic layer deposition of Al3Ta on itself. The slab was cut from the crystal at rev-vdW-DF2's lattice (a = 3.846, c = 8.550 Å), and is 8.1 Å thick, with its lowest 57% of atoms held and Al outermost. In rev-vdW-DF2 it had the lowest surface energy of 23 endings of 9 low-index faces that aren't polar, each in its smallest cell, at chemical potentials midway between those of the film's equilibria with its two neighbouring solids. In rev-vdW-DF2's tests of this slab with Cl, CO and an adatom, a finer k-mesh than the energies' moved an energy of adsorption by up to 0.01 eV (0.7%), a wider cell (where the site was the same) by 0.01 eV (0.6%), and more held layers by 0.04 eV (2.3%), where the percentages are of those energies' mean size.", "method": "Plane-wave PAW DFT in our DFT code. rev-vdW-DF2 made the structures and vibrations, from starts that learned potentials proposed, and r²SCAN+rVV10, optB88-vdW and RPBE are single points on those structures. optB88-vdW is close kin to rev-vdW-DF2, so their agreement shows little. RPBE has no dispersion, so it binds large fragments too weakly, to the slab and to each other. A star marks what is adsorbed. Energies are electronic, with no zero-point energy unless they say so. PET-MAD ran with D3 dispersion. The slab is Al66Ta18, with its lowest 48 atoms held, in a cell of 1.40 nm² by 25 Å, with a dipole correction. Its k-mesh is 2×2 shifted for structures and 3×3 for energies, which are extrapolated from a Gaussian smearing of 0.2 eV. Each energy had a search for lower electronic states. rev-vdW-DF2's also tested for a magnet, and the other methods have spin only where it found one. In a bond or a structure the slab's atoms are marked (s) and the layer's (l), and z is from the slab's highest atom under the layer alone. Atoms count as bonded within 1.22 times the sum of their covalent radii plus 0.1 Å, and hollows of different stacking aren't told apart. Wavenumbers are with the slab held still, so by the reduced mass the stretch of a bond to one of its atoms is too low, by up to about half where that atom is much the lighter. The layer is held still too, so the stretch of a heavy atom's bond to one of its light atoms can be several times too low. The layer's copies are spectators, and whatever the equation names is added to them. Every structure has that same count, which stay whole on the slab but are arranged anew, and its energy is taken against the layer alone, as its own search arranged it, which needn't be the lowest way. What is added can squeeze the spectators into the rest of a small cell, which can cost more than on a wide face at this coverage. Only a metal atom that is added, bare or in a complex, may bond to spectators, and not if one of its ligands is their like. Any other bond to one counts as another species, and so as another step. Whether such a layer would form, or last at a process's temperature, isn't tested here.", "the_layer_alone_in_rev-vdW-DF2": {"copies_by_their_bonds": {"C to 4 Al and 1 Ta": 7, "C to 3 Al and 1 Ta": 4, "C to 5 Al and 2 Ta": 1, "C to 4 Al and 2 Ta": 1}, "copies_under_a_slab_atom": 6, "it_rebuilds_the_face": "It moves atoms of the slab by up to about 1.7 Å."}, "known_errors": ["Against 9 binding energies of H, O and small molecules on Ru, Rh and Ir, derived from measurements, the mean absolute error was 0.33 eV (29% of the mean size) in rev-vdW-DF2, 0.49 (43%) in r²SCAN+rVV10, 0.33 (29%) in optB88-vdW and 0.29 (25%) in RPBE. In rev-vdW-DF2, all of them were too strong. RPBE's error is mostly that of NH₃ and two alkanes, which it binds too weakly or not at all. In rev-vdW-DF2, 7 differences between them of over 0.2 eV (0.61 on average) were 25% off, and 100% had the right sign. So rev-vdW-DF2 missed our pass mark (0.2 eV and 25%, with differences under 50% off and 85% right in sign). Trends between faces are barely tested. No measured case had a halogen, a precursor or a large ligand, or was on Mo or a compound.", "That check is of clean faces. Among spectators only two values were checked, water's binding among O on Ru and CO's barrier to burning among O on Rh (with 0.44 of a layer, against the measured 0.5), and the mean absolute error was 0.18 eV (20% of the mean size) in rev-vdW-DF2, 0.33 (37%) in r²SCAN+rVV10, 0.18 (21%) in optB88-vdW and 0.27 (30%) in RPBE. These are too few for a pass.", "A lower arrangement may exist. A fragment that is no step's reactant has seldom had such a start.", "Of 161 random states and tops on covered faces, a search twice as long from another seed found one lower by over 0.1 eV for 29 (18%), by 1.12 eV at most, and only a higher one for 25. It found one for 1 of the 2 that had none.", "In 14 random cases with no spin in the narrower cells, VASP's r²SCAN+rVV10 gave the saddles' heights over their two ends within 0.008 eV of this program's on average (1.0% of their mean size), and 0.04 eV at worst."], "search": "The learned potential PET-MAD relaxed 118 starts, and then 64 changes to the lowest. Some were set aside, as two spectators came within bonding distance (49 starts); one of the slab's atoms left its site (11 starts). Another learned potential relaxed the lowest again. DFT relaxed 3 of the proposed structures.", "reaction": "I(g) → I*", "its_energy_eV": {"covered": {"rev-vdW-DF2": -3.66, "r²SCAN+rVV10": -3.91, "optB88-vdW": -3.64, "RPBE": -3.19, "range": "0.72 eV, 20% of their mean size (0.27 eV without RPBE)", "signs": "agree"}, "clean": {"rev-vdW-DF2": -2.9, "r²SCAN+rVV10": -2.91, "optB88-vdW": -2.91, "RPBE": -2.5}}, "rise_from_the_clean_face_eV": {"rev-vdW-DF2": -0.77, "r²SCAN+rVV10": -1.0, "optB88-vdW": -0.73, "RPBE": -0.69, "range": "0.31 eV, 39% of their mean size (0.27 eV without RPBE)", "signs": "agree"}, "in_rev-vdW-DF2": {"bonded": "I to 2 Al", "bonded_on_the_clean_face": "I to 2 Al", "bonds_to_the_slab_Å": {"I1–Al(s)": [2.71, 2.75]}, "bader_charge_e": "not given, as its basins were doubtful", "work_function_eV": {"the_layer_alone": 3.86, "with_it": 3.98}, "wavenumbers_cm-1": "38 66 118", "to_the_nearest_spectators_Å": ["I1–C(l) 3.66", "I1–C(l) 3.89", "I1–C(l) 3.95"], "structure_Å": "I1 0.00 0.00 1.19; Al(s) 1.87 0.34 -0.74; Al(s) -1.01 0.23 -1.35; C(l) 0.68 0.04 -2.40; C(l) 2.80 -1.36 -1.13; C(l) 2.26 2.25 -1.13"}, "notes_on_the_results": {"doubts": ["I*, with the layer, moves an atom of the slab by about 1.76 Å, so it doesn't simply lie on the face as that was cut."]}, "run_times": ["a search for a fragment's layers with the learned potential PET-MAD (102 atoms): 2,537 s on 16 vCPUs (AMD EPYC).", "anneals by molecular dynamics, and relaxations with a learned potential, and not DFT (97 atoms): 112 s on one shared H100.", "relaxations with a learned potential, and not DFT, 2 runs (97 to 98 atoms): 2 s each on one shared H100.", "rev-vdW-DF2 relaxation of a slab in our DFT code, 8 runs (97 to 98 atoms): 92 to 492 s each on 16 vCPUs (AMD EPYC, Intel Xeon).", "rev-vdW-DF2 single point on a slab in our DFT code, with a search for lower electronic states, 5 runs (97 to 98 atoms): 45 to 497 s each on 16 vCPUs (AMD EPYC, Intel Xeon).", "a search for a fragment's poses with the learned potential PET-MAD (85 atoms): 65 s on 16 vCPUs (AMD EPYC).", "a search for a fragment's poses among spectators with the learned potential PET-MAD (98 atoms): 913 s on 16 vCPUs (Intel Xeon).", "r²SCAN+rVV10 single point on a slab in our DFT code, with a search for lower electronic states, 2 runs (97 to 98 atoms): 146 to 309 s each on 16 vCPUs (AMD EPYC, Intel Xeon).", "optB88-vdW single point on a slab in our DFT code, with a search for lower electronic states, 2 runs (97 to 98 atoms): 50 to 51 s each on 16 vCPUs (AMD EPYC, Intel Xeon).", "RPBE single point on a slab in our DFT code, with a search for lower electronic states, 2 runs (97 to 98 atoms): 43 to 133 s each on 16 vCPUs (AMD EPYC, Intel Xeon).", "rev-vdW-DF2 force constants of an adsorbate by finite differences in our DFT code (98 atoms): 276 s on 16 vCPUs (Intel Xeon)."]}